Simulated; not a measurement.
{"material": "Fd-3m SrPd₂(100) on Cmcm ZrSi₂(010)", "family": "joints between two conductors", "design": {"substrate": "ZrSi2", "film": "SrPd2", "fit": 1}, "method": "One abrupt interface between two stoichiometric slabs in vacuum, at 0 K, with the film strained to the substrate. Indices are on the axes of each space group's standard setting. Each crystal was relaxed beforehand in r²SCAN+rVV10 in VASP. The learned potential PET-MAD ranked its faces and endings, and with D3 chose the arrangement, and but for magnetic metals and some other magnets set the film's thinning and inner displacements and each slab's far face, which DFT holds as they are. r²SCAN+rVV10 in our DFT code (PAW, 480 eV, dipole correction) relaxed up to 6 Å on each side of the interface, and the same atoms of each slab alone, for up to three pairs of endings. The values are those of the pair with the highest work of separation less the cost of its two cuts, which is the potential's less what the bare slabs gain in DFT. That pair's bare substrate is then looked up in a table, made once beforehand, of the slabs that this library's calculations relaxed for the same cut of that face. The lowest in the same cell and on the same k-mesh is taken, unless one on another mesh, or in a smaller cell that tiles this one, is clearly lower. Any with more paired anions is passed over. The table's slab is run as it stands, in this cell and on this k-mesh, and here it's 0.22 J/m² lower than the search's own. So the work of separation, the substrate's bare levels and the contact potential are that slab's. The bare film is the search's own, and may not be its lowest.", "check_against_measurements": {"summary": "The works were compared with published values for 30 pairs. The 6 pairs of solid elements, whose values rest on estimated surface energies, were 0.27 J/m² off (root mean square), but the 24 of a metal on a carbide, nitride or boride, mostly measured as liquid drops and then raised by 28% (the median by which the solid metals' calculated surface energies exceed their liquids' measured surface tensions), were 1.3 J/m² too high on average, and their differences hardly beat predicting none (1.15 against 1.26 J/m²). The work functions of 41 faces, nearly all of elements, were 0.31 eV off, and 0.11 eV too low on average. Works between other compounds, and the distance, are unchecked. About a fifth of the library was added after this comparison: most of its magnets, ordered alloys and semimetals, every crystal of over 24 atoms, and those with Pr, Nd or a noble gas.", "properties": {"work of separation": {"bar": "missed, with an error in a change of 1.18 J/m², against a bar of 0.45 and 1.44 for predicting no change", "least_change_taken_as_resolved": "1.45 J/m²"}, "contact potential": {"bar": "missed, with an error in a change of 0.41 eV, against a bar of 0.30 and 0.82 for predicting no change", "least_change_taken_as_resolved": "0.45 eV"}}}, "warnings": ["Nothing tests how far the two crystals would react in time, or whether this interface could be grown. Other faces, endings or oxygen contents can give very different values."], "caution": "Some of these results are doubtful; see the notes after them.", "substrate": {"formula": "ZrSi2", "space_group": "Cmcm", "lattice_lengths_A": [3.682, 14.811, 3.664], "face": "(010)", "cells_in_the_ending": 1, "outer_planes_before_relaxing": "Si₂, Zr at 2.1 Å, Si at 2.9 Å", "on_the_relaxed_bare_face": "each element's outermost atom lies at a depth of 0.0 Å for Si and 2.5 Å for Zr", "bare_work_function_eV": 5.13}, "film": {"formula": "SrPd2", "space_group": "Fd-3m", "lattice_lengths_A": [7.834, 7.834, 7.834], "face": "(100)", "cells_in_the_ending": 1, "outer_planes_before_relaxing": "Pd₂, Sr at 1.0 Å, Pd₂ at 2.0 Å, Sr at 2.9 Å", "on_the_relaxed_bare_face": "each element's outermost atom lies at a depth of 0.0 Å for Pd and 0.3 Å for Sr", "note": "The lattice lengths are the unstrained crystal's, and the bare levels the strained film's.", "bare_work_function_eV": 3.85}, "fit": "4 cells of SrPd₂(100) on 9 of ZrSi₂(010), with [01-1] along [001], in 121.4 Å² and 180 atoms; the film is strained by −0.3% and −0.8% in the plane and +0.8% along its normal", "values": {"work_of_separation_J_per_m2": 2.88, "shortest_distance_across_A": 2.35, "contact_potential_eV": -1.28}, "standard_errors": {}, "definitions": {"work_of_separation_J_per_m2": "The energy to part the interface into two relaxed slabs, with the film still strained.", "shortest_distance_across_A": "The shortest distance between an atom of the substrate and one of the film.", "contact_potential_eV": "The film's work function less the substrate's, on the bare faces that join."}, "search": ["the learned potential PET-MAD, with D3's dispersion, relaxed 72 placings of 9 pairs of endings, and has a work of separation of 2.98 J/m² for this one, against its own bare slabs", "ZrSi₂ ends, before relaxing and in one cell of its face, in Si₂, Zr at 2.1 Å, Si at 2.9 Å", "SrPd₂ ends, before relaxing and in one cell of its face, in Pd₂, Sr at 1.0 Å, Pd₂ at 2.0 Å, Sr at 2.9 Å"], "other_endings": ["with ZrSi₂ ending in Si, Zr at 0.8 Å, Si₂ at 2.9 Å, the search's own cells rank 0.34 J/m² behind in the same DFT, and that pair was taken no further", "with ZrSi₂ ending in Zr, Si at 0.8 Å, Si at 2.3 Å, the search's own cells rank 0.45 J/m² behind in the same DFT, and that pair was taken no further"], "bonding": "shortest distance across 2.35 Å (Pd–Si, the film's atom first); contacts within 1.17 times their covalent radii and 0.7 Å of both atoms' shortest: Pd–Si 19.8 per nm² at 2.35–2.61 Å, Sr–Si 2.5 per nm² at 2.92–3.37 Å", "structure": {"cell_A": [[10.991, 0.0, 0.0], [0.0, 11.046, 0.0], [0.0, 0.0, 38.4]], "symbols": "Zr Si Si Zr Si Si Zr Si Si Zr Si Si Zr Si Si Zr Si Si Zr Si Si Zr Si Si Zr Si Si Zr Si Si Zr Si Si Zr Si Si Zr Si Si Zr Si Si Zr Si Si Zr Si Si Zr Si Si Zr Si Si Zr Si Si Zr Si Si Zr Si Si Zr Si Si Zr Si Si Zr Si Si Zr Si Si Zr Si Si Zr Si Si Zr Si Si Zr Si Si Zr Si Si Zr Si Si Zr Si Si Zr Si Si Zr Si Si Zr Si Si Zr Si Si Sr Pd Pd Sr Pd Pd Sr Pd Pd Sr Pd Pd Sr Pd Pd Sr Pd Pd Sr Pd Pd Sr Pd Pd Sr Pd Pd Sr Pd Pd Sr Pd Pd Sr Pd Pd Sr Pd Pd Sr Pd Pd Sr Pd Pd Sr Pd Pd Sr Pd Pd Sr Pd Pd Sr Pd Pd Sr Pd Pd Sr Pd Pd Sr Pd Pd Sr Pd Pd Sr Pd Pd", "substrate_atoms": 108, "positions_from_the_learned_potential_A": [[2.74, 11.04, 6.57], [0.91, 1.84, 6.91], [2.75, 1.84, 8.6], [0.91, 11.04, 9.51], [0.92, 1.84, 11.62], [2.75, 0.0, 11.62], [2.75, 1.84, 13.76], [0.92, 0.0, 14.55], [2.76, 3.68, 16.1], [0.88, 1.86, 16.87], [0.93, 3.65, 19.03], [2.75, 1.8, 18.81], [2.74, 3.68, 6.57], [0.91, 5.52, 6.91], [2.75, 5.52, 8.6], [0.91, 3.68, 9.51], [0.92, 5.52, 11.62], [2.75, 3.68, 11.62], [2.75, 5.52, 13.76], [0.92, 3.68, 14.55], [2.76, 7.36, 16.11], [0.93, 5.52, 16.86], [0.88, 7.41, 19.04], [2.51, 5.62, 19.1], [2.74, 7.36, 6.57], [0.91, 9.2, 6.91], [2.75, 9.2, 8.6], [0.91, 7.36, 9.51], [0.92, 9.21, 11.62], [2.75, 7.36, 11.62], [2.75, 9.21, 13.76], [0.92, 7.36, 14.55], [2.75, 0.01, 16.08], [0.93, 9.22, 16.89], [0.91, 0.08, 19.04], [2.74, 9.17, 19.16], [6.41, 11.04, 6.57], [4.58, 1.84, 6.91], [6.41, 1.84, 8.6], [4.58, 11.04, 9.51], [4.58, 1.84, 11.62], [6.41, 0.0, 11.62], [6.41, 1.84, 13.76], [4.58, 0.0, 14.55], [6.4, 3.69, 16.09], [4.62, 1.82, 16.82], [4.57, 3.31, 19.14], [6.43, 1.81, 19.12], [6.41, 3.68, 6.57], [4.58, 5.52, 6.91], [6.41, 5.52, 8.6], [4.58, 3.68, 9.51], [4.58, 5.52, 11.62], [6.41, 3.68, 11.62], [6.41, 5.52, 13.76], [4.58, 3.68, 14.55], [6.39, 7.35, 16.09], [4.58, 5.52, 17.0], [4.59, 7.51, 19.16], [6.59, 5.74, 19.06], [6.41, 7.36, 6.57], [4.58, 9.2, 6.91], [6.41, 9.2, 8.6], [4.58, 7.36, 9.51], [4.58, 9.21, 11.62], [6.41, 7.36, 11.62], [6.41, 9.21, 13.76], [4.58, 7.36, 14.55], [6.42, 0.0, 16.08], [4.57, 9.2, 16.89], [4.61, 0.02, 18.99], [6.46, 9.04, 18.99], [10.07, 11.04, 6.57], [8.24, 1.84, 6.91], [10.07, 1.84, 8.6], [8.24, 11.04, 9.51], [8.24, 1.84, 11.62], [10.07, 0.0, 11.62], [10.07, 1.84, 13.76], [8.24, 0.0, 14.55], [10.07, 3.68, 16.08], [8.25, 1.86, 16.93], [8.21, 3.74, 19.06], [10.08, 1.86, 19.14], [10.07, 3.68, 6.57], [8.24, 5.52, 6.91], [10.07, 5.52, 8.6], [8.24, 3.68, 9.51], [8.24, 5.52, 11.62], [10.07, 3.68, 11.62], [10.07, 5.52, 13.76], [8.24, 3.68, 14.55], [10.09, 7.37, 16.07], [8.24, 5.51, 16.81], [8.28, 7.4, 18.73], [10.07, 5.71, 18.93], [10.07, 7.36, 6.57], [8.24, 9.2, 6.91], [10.07, 9.2, 8.6], [8.24, 7.36, 9.51], [8.24, 9.21, 11.62], [10.07, 7.36, 11.62], [10.07, 9.21, 13.76], [8.24, 7.36, 14.55], [10.08, 0.01, 16.08], [8.25, 9.22, 16.78], [8.29, 11.0, 18.94], [10.05, 9.07, 18.97], [2.88, 4.68, 31.83], [5.63, 8.79, 30.72], [5.63, 6.11, 30.72], [2.88, 7.44, 29.67], [7.01, 10.21, 28.82], [4.25, 10.21, 28.82], [5.63, 7.45, 27.77], [2.88, 6.06, 26.82], [2.88, 8.83, 26.82], [5.68, 4.71, 25.81], [4.27, 7.46, 24.83], [7.01, 7.44, 24.84], [2.87, 10.21, 23.93], [5.69, 8.86, 22.9], [5.67, 6.11, 22.84], [2.73, 7.42, 21.88], [6.65, 10.77, 20.6], [4.15, 10.03, 21.05], [8.38, 4.68, 31.83], [0.14, 8.79, 30.72], [0.14, 6.11, 30.72], [8.37, 7.44, 29.67], [1.52, 10.21, 28.82], [9.74, 10.21, 28.82], [0.13, 7.45, 27.77], [8.38, 6.06, 26.82], [8.38, 8.83, 26.82], [0.17, 4.68, 25.81], [9.73, 7.43, 24.85], [1.49, 7.45, 24.85], [8.35, 10.16, 23.79], [0.03, 8.84, 22.93], [0.12, 6.01, 22.92], [8.46, 7.42, 21.65], [1.49, 10.13, 21.07], [9.92, 10.75, 20.63], [2.88, 10.2, 31.83], [5.63, 3.26, 30.72], [5.63, 0.58, 30.72], [2.88, 1.92, 29.67], [7.01, 4.69, 28.82], [4.25, 4.68, 28.82], [5.63, 1.92, 27.77], [2.88, 0.54, 26.82], [2.88, 3.31, 26.82], [5.66, 10.2, 25.81], [4.24, 1.94, 24.89], [7.0, 1.92, 24.88], [2.98, 4.68, 23.89], [5.64, 3.36, 22.99], [5.58, 0.56, 22.97], [2.95, 1.89, 21.77], [7.07, 4.55, 21.04], [4.53, 5.33, 20.31], [8.38, 10.2, 31.83], [0.14, 3.26, 30.72], [0.14, 0.58, 30.72], [8.37, 1.92, 29.67], [1.52, 4.69, 28.82], [9.74, 4.68, 28.82], [0.13, 1.92, 27.77], [8.38, 0.54, 26.82], [8.38, 3.31, 26.82], [0.09, 10.2, 25.81], [9.74, 1.92, 24.88], [1.51, 1.91, 24.9], [8.45, 4.73, 23.87], [0.17, 3.27, 22.97], [0.11, 0.56, 22.96], [8.27, 1.94, 21.94], [1.67, 4.63, 21.11], [10.03, 4.06, 20.61]], "relaxed_positions_A": [[2.74, 11.04, 6.57], [0.91, 1.84, 6.91], [2.75, 1.84, 8.6], [0.91, 11.04, 9.51], [0.92, 1.84, 11.62], [2.75, 0.0, 11.62], [2.75, 1.84, 13.76], [0.92, 0.0, 14.55], [2.76, 3.68, 16.1], [0.89, 1.85, 16.85], [0.92, 3.66, 19.02], [2.75, 1.82, 18.82], [2.74, 3.68, 6.57], [0.91, 5.52, 6.91], [2.75, 5.52, 8.6], [0.91, 3.68, 9.51], [0.92, 5.52, 11.62], [2.75, 3.68, 11.62], [2.75, 5.52, 13.76], [0.92, 3.68, 14.55], [2.76, 7.35, 16.12], [0.93, 5.52, 16.86], [0.91, 7.4, 19.06], [2.53, 5.59, 19.12], [2.74, 7.36, 6.57], [0.91, 9.2, 6.91], [2.75, 9.2, 8.6], [0.91, 7.36, 9.51], [0.92, 9.21, 11.62], [2.75, 7.36, 11.62], [2.75, 9.21, 13.76], [0.92, 7.36, 14.55], [2.75, 0.01, 16.09], [0.94, 9.22, 16.89], [0.91, 0.08, 19.05], [2.76, 9.18, 19.17], [6.41, 11.04, 6.57], [4.58, 1.84, 6.91], [6.41, 1.84, 8.6], [4.58, 11.04, 9.51], [4.58, 1.84, 11.62], [6.41, 0.0, 11.62], [6.41, 1.84, 13.76], [4.58, 0.0, 14.55], [6.4, 3.69, 16.12], [4.61, 1.82, 16.82], [4.58, 3.35, 19.16], [6.42, 1.8, 19.12], [6.41, 3.68, 6.57], [4.58, 5.52, 6.91], [6.41, 5.52, 8.6], [4.58, 3.68, 9.51], [4.58, 5.52, 11.62], [6.41, 3.68, 11.62], [6.41, 5.52, 13.76], [4.58, 3.68, 14.55], [6.39, 7.35, 16.1], [4.57, 5.51, 17.0], [4.58, 7.49, 19.15], [6.57, 5.72, 19.06], [6.41, 7.36, 6.57], [4.58, 9.2, 6.91], [6.41, 9.2, 8.6], [4.58, 7.36, 9.51], [4.58, 9.21, 11.62], [6.41, 7.36, 11.62], [6.41, 9.21, 13.76], [4.58, 7.36, 14.55], [6.41, -0.01, 16.11], [4.56, 9.2, 16.88], [4.62, -0.0, 18.99], [6.43, 9.03, 19.02], [10.07, 11.04, 6.57], [8.24, 1.84, 6.91], [10.07, 1.84, 8.6], [8.24, 11.04, 9.51], [8.24, 1.84, 11.62], [10.07, 0.0, 11.62], [10.07, 1.84, 13.76], [8.24, 0.0, 14.55], [10.07, 3.69, 16.11], [8.24, 1.85, 16.91], [8.21, 3.74, 19.05], [10.08, 1.86, 19.13], [10.07, 3.68, 6.57], [8.24, 5.52, 6.91], [10.07, 5.52, 8.6], [8.24, 3.68, 9.51], [8.24, 5.52, 11.62], [10.07, 3.68, 11.62], [10.07, 5.52, 13.76], [8.24, 3.68, 14.55], [10.09, 7.37, 16.09], [8.24, 5.52, 16.8], [8.28, 7.39, 18.78], [10.08, 5.71, 18.97], [10.07, 7.36, 6.57], [8.24, 9.2, 6.91], [10.07, 9.2, 8.6], [8.24, 7.36, 9.51], [8.24, 9.21, 11.62], [10.07, 7.36, 11.62], [10.07, 9.21, 13.76], [8.24, 7.36, 14.55], [10.08, 0.01, 16.11], [8.25, 9.2, 16.79], [8.29, 11.0, 18.95], [10.06, 9.06, 19.03], [2.88, 4.67, 31.88], [5.62, 8.78, 30.78], [5.62, 6.1, 30.78], [2.87, 7.44, 29.73], [7.0, 10.2, 28.88], [4.24, 10.2, 28.88], [5.62, 7.44, 27.83], [2.87, 6.06, 26.88], [2.87, 8.82, 26.88], [5.66, 4.7, 25.86], [4.26, 7.45, 24.89], [7.01, 7.43, 24.89], [2.86, 10.22, 23.98], [5.66, 8.83, 22.94], [5.65, 6.1, 22.88], [2.72, 7.42, 21.9], [6.64, 10.78, 20.62], [4.15, 10.05, 21.09], [8.37, 4.67, 31.88], [0.13, 8.78, 30.78], [0.13, 6.1, 30.78], [8.36, 7.44, 29.73], [1.51, 10.2, 28.88], [9.73, 10.2, 28.88], [0.12, 7.44, 27.83], [8.37, 6.06, 26.88], [8.37, 8.82, 26.88], [0.15, 4.68, 25.86], [9.73, 7.43, 24.92], [1.49, 7.44, 24.91], [8.35, 10.17, 23.83], [0.06, 8.83, 23.0], [0.12, 6.01, 22.99], [8.49, 7.41, 21.69], [1.48, 10.11, 21.1], [9.94, 10.79, 20.63], [2.88, 10.2, 31.88], [5.62, 3.26, 30.78], [5.62, 0.58, 30.78], [2.87, 1.91, 29.73], [7.0, 4.68, 28.88], [4.24, 4.68, 28.88], [5.62, 1.92, 27.83], [2.87, 0.54, 26.88], [2.87, 3.3, 26.88], [5.64, 10.19, 25.85], [4.24, 1.93, 24.94], [7.0, 1.92, 24.93], [2.95, 4.67, 23.92], [5.62, 3.33, 23.02], [5.58, 0.57, 23.0], [2.91, 1.89, 21.78], [7.03, 4.49, 21.03], [4.52, 5.35, 20.37], [8.37, 10.2, 31.88], [0.13, 3.26, 30.78], [0.13, 0.58, 30.78], [8.36, 1.91, 29.73], [1.51, 4.68, 28.88], [9.73, 4.68, 28.88], [0.12, 1.92, 27.83], [8.37, 0.54, 26.88], [8.37, 3.3, 26.88], [0.09, 10.2, 25.87], [9.73, 1.91, 24.94], [1.51, 1.91, 24.94], [8.42, 4.72, 23.9], [0.14, 3.25, 23.01], [0.1, 0.56, 22.99], [8.27, 1.92, 21.98], [1.62, 4.66, 21.13], [10.03, 4.0, 20.6]], "largest_force_eV_per_A": 0.019}, "notes_on_the_results": {"warnings": ["Alone, the slab of ZrSi₂ has rearranged, moving an atom of Si by 2.1 Å. Its bare levels are that slab's, and the work is measured against it.", "The method joins the film to the table's slab again only where under 0.5 J/m² of work is left, so this joined cell is the search's own, and may not be the lowest. A lower one would have a higher work, and could have another line-up and dipole.", "The comparison with measurements had each search's own bare slabs and joined cell, so it doesn't test a work that is found this way."]}, "run_times": ["structure search with the learned potential PET-MAD and D3 (180 atoms): 362 s on 16 vCPUs (Intel Xeon).", "r²SCAN+rVV10 relaxation of a slab in our DFT code (180 atoms): 4,035 s on 16 vCPUs (Intel Xeon).", "r²SCAN+rVV10 single point of a slab in our DFT code (180 atoms): 663 s on 60 vCPUs (AMD EPYC).", "r²SCAN+rVV10 relaxation of a slab in our DFT code, 6 runs (72 to 180 atoms): 39 to 1,553 s each on 16 vCPUs (AMD EPYC, Intel Xeon).", "r²SCAN+rVV10 single point of a slab in our DFT code, 4 runs (72 to 108 atoms): 93 to 193 s each on 16 vCPUs (AMD EPYC, Intel Xeon).", "r²SCAN+rVV10 single point of a slab in our DFT code, 2 runs (180 atoms): 246 to 417 s each on 60 vCPUs (AMD EPYC, Intel Xeon).", "r²SCAN+rVV10 single point of the table's slab in our DFT code (108 atoms): 277 s on 16 vCPUs (Intel Xeon)."]}